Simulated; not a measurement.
{"formula": "Sc3MgO", "space_group": "Cm", "property": "magnetic ground state among collinear orders", "method": {"name": "r²SCAN", "program": "dft", "known_error": "On metals with no moment on V to Ni or in an f shell in our tests, it told rightly whether a magnet has a net moment or is an antiferromagnet in 4 of 7, gave moments to 7 of 18 that have no magnetic order, and made weak magnets' moments several times too large. Its competing phases and elements may have used any of our builds. Put on one zero, their energies agreed within 0.13 meV per atom in nine of ten, but about one magnetic run in fifty ended in another state."}, "notes": ["The moments are spins alone, and a site's is that within a sphere whose radius is about 0.4 of its atom's shortest bond.", "A label such as Sc1 counts that element's sites, in the structure's order.", "The polarisation is averaged over about 0.1 eV."], "caution": "Some of these results are doubtful; see the notes after them.", "structure": {"cell": {"a": 10.578, "b": 6.518, "c": 7.735, "beta": 132.57}, "sites": [["Sc", "2a", 0, 0, 0], ["Sc", "2a", 0.0794, 0, 0.6494], ["Sc", "4b", 0.2336, 0.2527, 0.4835], ["Sc", "4b", 0.3357, 0.2528, 0.1648], ["Mg", "2a", 0.5037, 0, 0.9944], ["Mg", "2a", 0.5735, 0, 0.6536], ["O", "2a", 0.0336, 0, 0.3238], ["O", "2a", 0.1865, 0, 0.9856]], "relaxed_in": "r²SCAN", "starting_structure": "a calculated one from the Alexandria database"}, "values": {"magnetic_order": "ferromagnetic", "kind_of_order_is_decided_in_this_method": false, "net_moment_μB_per_formula_unit": 0.75, "magnetisation_T": 0.089, "site_moments_μB": {"Sc1": 0.13, "Sc2": 0.05, "Sc3": 0.11, "Sc4": 0.06}, "spin_polarisation_at_fermi_level_percent": 28, "list_of_orders": [{"order": "parallel spins", "energy_meV_per_magnetic_atom": 0}, {"order": "spins opposed in none of the Sc3–Sc3 pairs at 5.29 Å and all at 5.70 Å", "energy_meV_per_magnetic_atom": 1.5}, {"order": "spins opposed in all of the Sc3–Sc3 pairs at 5.29 Å and all at 5.70 Å", "energy_meV_per_magnetic_atom": 4.2}, {"order": "no moments", "energy_meV_per_magnetic_atom": 12.7}]}, "ground_state": {"method": "r²SCAN", "program": "dft", "energy_above_hull_meV_per_atom": 56}, "notes_on_the_results": {"notes": ["By their coarse meshes of k-points, the list's energies can be several meV off.", "The crystal lies 56 meV per atom above another structure of this formula, one from OQMD in space group Pm-3m.", "The magnetic order is undecided, since the lowest states are too close to rank with confidence. One of them has opposed spins and no net moment, and the values are for another. DFT often gives a metal weak moments that the real one lacks, so this one's may not be real.", "This is the lowest state found from eight collinear starts. The list's distances and energies, per magnetic atom, are from rougher runs with fewer k-points, on the structure relaxed from parallel spins. With the two compared states relaxed and with the full k-points, the best other state lies 0.4 meV per magnetic atom higher. Most of the moment lies outside the spheres of the atoms that count as magnetic, so these energies aren't couplings between those atoms' spins. The atoms that count as magnetic here are half of the Sc."]}}